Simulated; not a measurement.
{"formula": "CaCrC", "space_group": "P4/nmm", "property": "Bader charges", "method": {"name": "r²SCAN+rVV10, with Bader's analysis of the density", "program": "our DFT code", "known_error": "In our tests on over 100 crystals, our DFT code's and VASP's mean charges of an element differed by 0.01 e in the median, and by about 0.3 e at most, in perchlorates, where our DFT code's match a calculation with all the electrons."}, "notes": ["A Bader charge is not an oxidation state: in a salt it's usually smaller, and in an alloy it also counts how the atoms share the space.", "Our own script averages the atoms' charges, and gives any maximum of the density on a bond between two like atoms of a non-metal or metalloid to those atoms.", "Electrons between the atoms, as in an electride, count as an atom's unless the density has a maximum there.", "The remaining notes are on the crystal's structure and ground state.", "r²SCAN puts the magnetic metals Cr, Fe and Co too low in energy beside many of their compounds, so one that has been made can seem unstable, most of all where that element is among its competing phases.", "r²SCAN+rVV10 can give a metal moments that are too large, or that the real one lacks, and can choose the wrong order."], "structure": {"origin_choice": 2, "cell": {"a": 3.35, "c": 8.635}, "sites": [["Ca", "2c", 0.25, 0.25, 0.2967], ["Cr", "2a", 0.75, 0.25, 0], ["C", "2c", 0.25, 0.25, 0.8607]], "relaxed_in": "r²SCAN+rVV10", "starting_structure": "a calculated one from the Alexandria database"}, "values": {"mean_charges_e": {"Ca": 1.09, "Cr": 0.87, "C": -1.96}, "mean_basin_volumes_Å3": {"Ca": 20.1, "Cr": 9.5, "C": 18.8}}, "ground_state": {"method": "r²SCAN+rVV10", "program": "our DFT code", "energy_above_hull_meV_per_atom": 125, "magnetic_order": "antiferromagnetic"}, "run_times": {"this_property": ["Our DFT code, r²SCAN+rVV10 single point with Bader charges (12 atoms, 484 k-points, spin-polarised): 20 s on 16 vCPUs (AMD EPYC)."]}}